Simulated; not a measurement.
{"subject": "Diffusion of one F adatom on Rh(100)", "series": ["Adatoms on Rh(100), in which the adatom changes", "F adatoms on metals' fcc (100) faces, in which the substrate's metal changes"], "substrate": "The cell has Rh₈₀ and one adatom, in 10.71 × 10.71 Å at 90°, and is 23.1 Å high. It was cut from the fcc crystal (a = 3.788 Å in r²SCAN+rVV10), with close-packed rows along x, and its lowest 32 atoms are held. The clean slab was relaxed in each semilocal method, also from one random shake, which found nothing lower by over 0.02 eV. No other reconstruction was tried, whatever the real face does.", "method": {"r²SCAN+rVV10": "Plane-wave PAW in the DFT code, with a cutoff of 570 eV (the middle of a smooth one), 3 × 3 k-points centred on Γ, Gaussian smearing of 0.15 eV extrapolated to zero, and a dipole correction. Sites and saddles were run without spin, unless a test of each found a lower magnetic state. Each site and saddle is converged to 0.03 eV/Å on DFT's own forces, and each saddle's DFT curvature along its path is negative or nearly zero, unless a doubt says otherwise. Forces had an SCF tolerance of 1e-6 eV an atom, which is looser than the default. Each energy had the default, and the program's search for lower electronic states.", "PBEsol": "Converged in the same way at its own lattice constant (-0.2%), with a cutoff of 510 eV. Its points began at r²SCAN+rVV10's, and it had no search of its own for other sites or paths.", "RPBE": "Converged in the same way at its own lattice constant (+1.7%), with a cutoff of 510 eV. Its points began at r²SCAN+rVV10's, and it had no search of its own for other sites or paths.", "search": "The learned potential PET-MAD-S v1.6.0, corrected to this case's 11 r²SCAN+rVV10 points, proposed the structures. From 5 unlike places it found 1 site and traced 1 path between sites. Exchange with the surface's atoms isn't covered. Every energy here is DFT's, but which sites a saddle joins, and the stability of each point in other directions, rest on that corrected potential.", "left_out": "The energies have no zero-point or thermal part, and no spin–orbit coupling. The cell is neutral, and the surface has no defects but those named."}, "known_errors": ["Against 87 measured barriers on flat faces, mostly of metals, r²SCAN+rVV10's median error is 26% (0.08 eV), more often too high than too low, which misses our mark of 20%. Between cases that share an adatom or a substrate and differ by over 0.1 eV, it has the right order in 169 of 186 pairs, with a mean error of 47% of the mean difference. The measurements have errors too, and those of different laboratories sometimes differ severalfold. On the 67 that all three have, the median errors are 25% in r²SCAN+rVV10, 26% in PBEsol and 19% in RPBE.", "Against 26 measured adsorption energies of metal atoms, nearly all on metals, r²SCAN+rVV10's median error is 26% (0.53 eV; always guessing the measured median gives 15%), and it binds too strongly in 21. That misses our mark of 10%.", "A harder search from other starts, begun on another potential, was made for 24 random cases of this sort. It changed none of 31 barriers by over 0.03 eV, and 2 more had a value in only one of the searches. Rearranged structures are only met by chance, and it met one over 0.1 eV below the usual search's lowest in 1 of those cases. In one its lowest site was 1.6 eV (20%) higher.", "In 15 random cases on flat metals, two more layers with a finer k-mesh and more vacuum changed barriers by a mean of 0.01 eV (2% of their mean size) and at most 0.03 eV, and adsorption energies by a mean of 0.04 eV (1% or less of their mean size) and at most 0.14 eV. In 1 case the larger cell gave no barrier. In one more the two cells' lowest sites were unlike structures, 2.8 eV apart.", "In 11 random cases on flat metals, a wider cell changed barriers by a mean of 0.01 eV (3% of their mean size) and at most 0.07 eV, and adsorption energies by a mean of 0.04 eV (1% of their mean size) and at most 0.11 eV. In one more the two cells' lowest sites were unlike structures, 1.1 eV apart."], "meanings": "An adsorption energy is from the clean slab and the free atom, and is negative where the atom binds. A barrier for hopping is the highest saddle on the lowest route that was found from the adatom's lowest site to a copy of it, less that site's energy. A structure counts as rearranged, and not as a site, if an atom of the slab has left its place, or if the adatom lies over 2 Å below where it would touch the slab from above (by covalent radii).", "doubts": ["Some of these results are doubtful; see the notes after them."], "energies_eV": {"barrier for hopping, in the easiest direction": {"r²SCAN+rVV10": 0.15, "PBEsol": 0.196, "RPBE": 0.182}, "adsorption energy": {"r²SCAN+rVV10": -3.987, "PBEsol": -4.175, "RPBE": -3.554}}, "agreement_between_methods": ["The barrier for hopping spans 0.046 eV among these 3 methods, or 26% of their mean size.", "The adsorption energy spans 0.621 eV among these 3 methods, or 16% of their mean size.", "They agree on the sign of each energy that more than one of them gives."], "rates_per_second": {"about": "At 25, 100, 250 and 400 °C, for crossing one copy of that saddle from the site that its barrier counts from, by transition-state theory with no tunnelling or recrossing. Every method takes r²SCAN+rVV10's prefactors, which treat the adatom alone, on a held slab, as a quantum harmonic oscillator. The prefactors haven't been checked against measurements, and an error of 0.1 eV in a barrier changes a rate 49-fold at 25 °C and 5.6-fold at 400 °C.", "hopping, in the easiest direction": {"prefactor": "7.9e12, 7.6e12, 7.4e12, 7.3e12 (from vibrations of 2.6, 7.5 and 11.3 THz at the site, and 3.2 and 9.5 THz across the saddle)", "note": "The barrier is under 3 kT from 400 °C in r²SCAN+rVV10. The motion is then no longer by separate hops, and the rate is only a scale.", "r²SCAN+rVV10": "2.3e10, 7.2e10, 2.6e11, 5.5e11", "PBEsol": "3.8e9, 1.7e10, 9.6e10, 2.5e11", "RPBE": "6.6e9, 2.6e10, 1.3e11, 3.2e11", "fastest_over_slowest": "6, 4.2, 2.8, 2.2"}}, "routes_in_r²SCAN+rVV10": {"barrier for hopping, in the easiest direction": "Routes of this height span the whole plane. On the corrected potential one of them has 2 moves, of 1.9 and 1.9 Å, and advances by (-2.7, 0.0) Å."}, "sites_and_saddles_in_r²SCAN+rVV10": {"lowest site": {"place": "a bridge", "nearest_neighbours_A": "2 Rh at 2.08", "height_over_the_clean_slab's_outermost_atom_A": 1.6, "most_displaced_atom_of_the_slab": "Rh, by 0.10 Å", "adatom's_Bader_charge_e": -0.64, "adatom's_Hirshfeld_moment_muB": 0.0, "change_in_the_work_function_eV": 0.18, "atoms_around_the_adatom_A": "F 0.00 0.00 0.00; Rh -1.41 0.00 -1.53; Rh 1.42 0.00 -1.53; Rh 1.35 2.70 -1.60; Rh -1.35 2.70 -1.60; Rh 1.35 -2.71 -1.60; Rh -1.35 -2.71 -1.60; Rh 0.00 1.34 -3.39; Rh 0.00 -1.35 -3.39"}, "saddle of the hop": {"energy_over_the_lowest_site_eV": 0.15, "place": "0.3 Å from a fourfold hollow", "nearest_neighbours_A": "1 Rh at 2.15, 2 Rh at 2.39", "height_over_the_clean_slab's_outermost_atom_A": 1.4, "most_displaced_atom_of_the_slab": "Rh, by 0.06 Å", "adatom's_Bader_charge_e": -0.67, "adatom's_Hirshfeld_moment_muB": 0.0, "change_in_the_work_function_eV": 0.11, "adatom's_rough_share_of_the_motion_along_the_path": 0.97, "atoms_around_the_adatom_A": "F 0.00 0.00 0.00; Rh 1.17 1.17 -1.38; Rh 1.14 -1.58 -1.38; Rh -1.58 1.15 -1.38; Rh -1.59 -1.59 -1.40; Rh -0.21 -0.21 -3.20; Rh 2.48 -0.21 -3.22; Rh -0.21 2.48 -3.22"}}, "clean_surface": {"work_function_eV": {"r²SCAN+rVV10": 5.21, "PBEsol": 5.24, "RPBE": 4.9}, "top_layer's_d_band_centre_from_the_Fermi_level_eV": {"r²SCAN+rVV10": {"Rh": -1.83}}}, "free_atom": {"moment_muB": {"r²SCAN+rVV10": 1.0, "PBEsol": 1.0, "RPBE": 1.0}}, "notes_on_the_results": {"doubts": ["For the lowest site, saddle of the hop and clean slab, the program warned in r²SCAN+rVV10 that it couldn't rule out a lower magnetic state."]}, "run_times": ["r²SCAN+rVV10 relaxation of a bulk metal in the DFT code (1 atoms): 9 s on 8 vCPUs (AMD EPYC).", "r²SCAN+rVV10 relaxation of a clean slab (80 atoms): 1,579 s on 16 vCPUs (AMD EPYC).", "search for sites and paths on the learned potential PET-MAD-S v1.6.0 (81 atoms): 107 s on 8 vCPUs (Intel Xeon).", "r²SCAN+rVV10 single points that steer the search in the DFT code, 2 runs (81 atoms): 10 to 28 s each on one H100.", "search for sites and paths on the learned potential PET-MAD-S v1.6.0, corrected to the DFT points so far, 3 runs (81 atoms): 88 to 272 s each on 8 vCPUs (AMD EPYC, Intel Xeon).", "r²SCAN+rVV10 points that settle a minimum, and its search for lower states, in the DFT code (81 atoms): 133 s on one H100.", "r²SCAN+rVV10 points that settle a saddle, and its search for lower states, in the DFT code (81 atoms): 172 s on one H100.", "r²SCAN+rVV10 single point of a clean slab, with the search for lower states, in the DFT code (80 atoms): 2,273 s on 16 vCPUs (AMD EPYC).", "r²SCAN+rVV10 states of a free atom in the DFT code (1 atoms): 36 s on 8 vCPUs (AMD EPYC).", "r²SCAN+rVV10 single points for the adatom's vibrations in the DFT code, 2 runs (81 atoms): 26 to 27 s each on one H100.", "PBEsol relaxation of a bulk metal in the DFT code (1 atoms): 8 s on 8 vCPUs (AMD EPYC).", "PBEsol relaxation of a clean slab, 2 runs (80 atoms): 23 to 301 s each on 16 vCPUs (AMD EPYC).", "PBEsol single point of a clean slab, with the search for lower states, in the DFT code (80 atoms): 346 s on 16 vCPUs (AMD EPYC).", "PBEsol states of a free atom in the DFT code (1 atoms): 11 s on 8 vCPUs (AMD EPYC).", "PBEsol points that settle a minimum, and its search for lower states, in the DFT code (81 atoms): 39 s on one H100.", "PBEsol points that settle a saddle, and its search for lower states, in the DFT code (81 atoms): 42 s on one H100.", "RPBE relaxation of a bulk metal in the DFT code (1 atoms): 8 s on 8 vCPUs (AMD EPYC).", "RPBE relaxation of a clean slab, 2 runs (80 atoms): 21 to 274 s each on 16 vCPUs (AMD EPYC).", "RPBE single point of a clean slab, with the search for lower states, in the DFT code (80 atoms): 524 s on 16 vCPUs (AMD EPYC).", "RPBE states of a free atom in the DFT code (1 atoms): 22 s on 8 vCPUs (AMD EPYC 9755).", "RPBE points that settle a minimum, and its search for lower states, in the DFT code (81 atoms): 36 s on one H100.", "RPBE points that settle a saddle, and its search for lower states, in the DFT code (81 atoms): 64 s on one H100."]}